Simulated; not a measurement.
{"formula": "MoSe2", "space_group": "R3m", "property": "band gap", "method": {"name": "HSE06, without phonons or spin–orbit coupling, but for the values that name the coupling", "program": "dft", "known_error": "In our tests on 150 semiconductors to which it gave 1 to 4 eV, HSE06 missed the measured gap by 0.3 eV on average, and was up to about 1 eV too narrow in ionic ones."}, "notes": ["HSE06's band edges were sought on its k-mesh, at points where the ground state's bands lie at or near their edges, and where its own levels pointed to a narrower gap. So a place that symmetry doesn't fix is usually taken from those bands, and is only rough.", "Coordinates of k are in the reciprocal axes of the conventional cell."], "values": {"band_gap_eV": 1.41, "gap_type": "indirect", "valence_top_at": "zone-boundary point k = (0, 0, 1.5)", "conduction_bottom_at": "near k = (0.19, 0.19, 0)", "least_direct_gap_eV": 1.89, "least_direct_gap_at": "near k = (0.33, 0.33, 0.25)", "band_gap_with_spin_orbit_eV": 1.39}, "measured": ["Measured on MoSe2 (R3m): optical gap 1.54 eV (nanostructure, 1 layer, photoluminescence).", "Measured on MoSe2 (P63/mmc): smallest direct gap 1.55 eV (single crystal, 300 K, A exciton transition energy, exciton binding not added, piezoreflectance)."], "structure": {"cell": {"a": 3.308, "c": 19.604}, "sites": [["Mo", "3a", 0, 0, 0], ["Se", "3a", 0, 0, 0.2489], ["Se", "3a", 0, 0, 0.4178]], "relaxed_in": "r²SCAN+rVV10", "starting_structure": "a calculated one from the Open Quantum Materials Database"}, "ground_state": {"method": "r²SCAN+rVV10", "program": "dft", "energy_above_hull_meV_per_atom": 0, "band_gap_eV": 1.0, "magnetic_order": "none"}, "notes_on_the_results": {"notes": ["The gap with spin–orbit coupling is HSE06's, less the 0.02 eV that the coupling takes from the gap in r²SCAN on this structure."]}, "run_times": {"this_property": ["HSE06 single point with band energies (3 atoms, 256 k-points, bands at 4 k-points): 33 s on 16 vCPUs (AMD EPYC).", "r²SCAN single point, 2 runs (3 atoms): 2 s (196 k-points) and 7 s (722 k-points) on 4 vCPUs (AMD EPYC).", "r²SCAN single point with band energies, 3 runs (3 atoms, 196 k-points): from 3 s (bands at 19 k-points) to 6 s (bands at 112 k-points) on 4 vCPUs (AMD EPYC), summing to 13 s.", "r²SCAN+SOC single point with band energies (3 atoms, 196 k-points, with a search for the band edges): 29 s on 4 vCPUs (AMD EPYC).", "Together these used 12 vCPU-minutes.", "Of these, the runs added for a study of the band edges with spin–orbit coupling used 3.4 vCPU-minutes."]}}